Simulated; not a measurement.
{"formula": "AgGeSbO5", "space_group": "C2/c", "property": "lattice thermal conductivity", "of": {"temperature_K": 300}, "method": {"name": "the phonons' Boltzmann equation with three-phonon, four-phonon and isotope scattering, and wave-like tunnelling between branches, on forces from r²SCAN", "program": "The DFT code, phono3py 4.13 and FourPhonon 1.3, with our own scripts for the force constants", "known_error": "In our test of r²SCAN near 300 K on 44 crystals that are bonded in three dimensions, it lay typically 13% above single crystals' measured values and 50% above polycrystals', and one in ten was off by a factor of 2."}, "notes": ["The crystal is taken as perfectly ordered, and any mixing of its elements on one kind of site, as in a solid solution, would usually lower the conductivity, and greatly if their masses differ widely.", "The conductivity is a mean over directions, for the perfect lattice as it is at 0 K, whether or not that survives to this temperature.", "The force constants were fitted to the forces in 86 randomly displaced supercells, with Born charges found by perturbation theory with r²SCAN.", "The strongest bonds set the cubic forces' share, which says little of a loosely held atom.", "The carriers' medians are weighted by the heat that each mode carries, and that of the free path needn't be the product of the other two. These medians follow whichever modes still carry the heat, so more scattering can raise them.", "Branches are counted from the lowest at each wavevector.", "The phonons' mesh has 490 wavevectors, and a listed mode's share of the heat is that of all its equivalent wavevectors together. The modes nearest Γ also stand for the longer waves that the mesh misses, so their shares, and those of the lowest frequencies, depend on the mesh. The four-phonon rates are sampled at random, so the lifetime and share of a mode that is scattered mostly that way can be far off.", "Tunnelling between branches is in the conductivity, and is left out of the shares of the heat and of the medians.", "Wavevectors q are in the reciprocal axes of the conventional cell.", "The values leave out spin–orbit coupling.", "The remaining notes are on the crystal's structure and ground state.", "r²SCAN puts Cu's and Ag's filled d levels too high, so such a compound's gap is typically 0.8 to 1.5 eV too narrow, and can close."], "values": {"conductivity_W_per_m_K": 2.9, "conductivity_by_axis_W_per_m_K": {"a": 3.0, "b": 2.5, "c": 2.6}, "principal_conductivities_W_per_m_K": [2.5, 2.5, 3.6], "isotopically_pure_conductivity_W_per_m_K": 2.9, "conductivity_in_100_nm_grains_W_per_m_K": 2.4, "conductivity_by_axis_within_one_100_nm_grain_W_per_m_K": {"a": 2.5, "b": 2.0, "c": 2.3}, "frequency_below_which_heat_is_carried_in_100_nm_grains_cm-1": {"50%": 88, "90%": 313}, "percent_of_heat_by_the_lowest_three_branches_in_100_nm_grains": 33, "lattice_thermal_diffusivity_mm2_per_s": 1.2, "isochoric_heat_capacity_MJ_per_m3_K": 2.46, "heat_carriers": {"median_free_path_nm": 8.1, "median_speed_km_per_s": 2.2, "median_lifetime_ps": 3.3, "percent_of_heat_capacity_that_carries_half_the_heat": 2.1}, "frequency_below_which_heat_is_carried_cm-1": {"50%": 71, "90%": 288}, "percent_of_heat_by_frequency_cm-1": {"0 to 50": 33, "50 to 100": 31, "100 to 150": 12, "150 to 200": 6, "200 to 250": 5, "250 to 300": 4, "300 to 350": 3, "350 to 400": 1, "400 to 450": 1, "over 450": 4}, "percent_of_heat_by_branch": {"1": 13, "2": 12, "3": 17, "4": 11, "5": 7, "6": 6, "7 to 48": 35}, "modes_that_carry_the_most_heat": [{"branch": 2, "at": "q = (0, 0, 1/7)", "equivalent_wavevectors": 2, "frequency_cm-1": 26, "speed_km_per_s": 3.9, "lifetime_ps": 50, "percent_of_heat": 4.3}, {"branch": 4, "at": "q = (0, 1/5, 0)", "equivalent_wavevectors": 2, "frequency_cm-1": 46, "speed_km_per_s": 6.1, "lifetime_ps": 14, "percent_of_heat": 3.4}, {"branch": 2, "at": "q = (0, 1/5, 0)", "equivalent_wavevectors": 2, "frequency_cm-1": 21, "speed_km_per_s": 2.7, "lifetime_ps": 48, "percent_of_heat": 2.3}, {"branch": 1, "at": "q = (0, 0, 1/7)", "equivalent_wavevectors": 2, "frequency_cm-1": 15, "speed_km_per_s": 2.6, "lifetime_ps": 53, "percent_of_heat": 2.1}, {"branch": 5, "at": "q = (1/7, 1/5, 0)", "equivalent_wavevectors": 4, "frequency_cm-1": 61, "speed_km_per_s": 5.0, "lifetime_ps": 8.1, "percent_of_heat": 2.1}, {"branch": 1, "at": "q = (1/7, 0, 0)", "equivalent_wavevectors": 2, "frequency_cm-1": 17, "speed_km_per_s": 2.0, "lifetime_ps": 69, "percent_of_heat": 1.6}, {"branch": 1, "at": "q = (0, 1/5, 1/7)", "equivalent_wavevectors": 4, "frequency_cm-1": 30, "speed_km_per_s": 2.7, "lifetime_ps": 20, "percent_of_heat": 1.5}, {"branch": 1, "at": "q = (1/7, 0, −1/7)", "equivalent_wavevectors": 2, "frequency_cm-1": 16, "speed_km_per_s": 2.2, "lifetime_ps": 46, "percent_of_heat": 1.4}], "heat_capacity_weighted_anharmonic_linewidth_percent_of_frequency": 3.3, "cubic_forces_at_classical_thermal_displacements_percent_of_harmonic": 15, "four_phonon_percent_of_heat_carrying_phonons_scattering": 16, "tunnelling_percent_of_conductivity": 14}, "structure": {"cell": {"a": 6.84, "b": 8.999, "c": 7.301, "beta": 115.1}, "sites": [["Ag", "4e", 0, 0.3361, 0.25], ["Ge", "4e", 0, 0.6876, 0.25], ["Sb", "4a", 0, 0, 0], ["O", "4e", 0, 0.0754, 0.25], ["O", "8f", 0.1061, 0.2003, 0.6164], ["O", "8f", 0.1964, 0.4319, 0.9195]], "relaxed_in": "r²SCAN", "starting_structure": "a calculated one from the Alexandria database"}, "ground_state": {"method": "r²SCAN", "program": "dft", "energy_above_hull_meV_per_atom": 17, "magnetic_order": "none"}, "notes_on_the_results": {"notes": ["The direction of the lowest principal value lies 24° from c.", "The conductivity would be 25% higher without four-phonon scattering, and unchanged in the relaxation-time approximation.", "Our own correction for the longest sound waves, which phono3py's mesh samples poorly, gives 10% of the conductivity.", "The grains' walls are taken to scatter every phonon. The conductivity in grains includes 0.41 W/(m K) of tunnelling, which was calculated again with the walls' scattering added to the modes' widths. The values by axis within one grain include tunnelling.", "Tunnelling isn't calculated again for the mean values without four-phonon scattering and with one isotope of each element, but is held at 0.41 W/(m K).", "By the fitted force constants, the lowest optical mode at Γ is 40 cm⁻¹, moving the atoms mostly along c, with 97% of its kinetic energy on Ag; and the lowest mode of the waves that double the cell, at q = (1/2, 1/2, 0), is 31 cm⁻¹, moving the atoms mostly along c, with 82% of its kinetic energy on Ag. Under 40 cm⁻¹ the fit can be off by tens of cm⁻¹, and can hide a weak instability. A mode can be low because its atoms are heavy, so these shares needn't show which atom is held most loosely.", "A separate calculation of its harmonic spectrum, by frozen waves, found no imaginary mode at its own wavevectors."]}, "run_times": {"this_property": ["Drawing of randomly displaced supercells: 1 s on 4 vCPUs (AMD EPYC).", "r²SCAN single point, 88 runs: from 7 s (48 atoms, 12 k-points) to 32 s (80 atoms, 12 k-points) on 16 vCPUs (AMD EPYC), summing to 22 min.", "r²SCAN single point, 2 runs (48 atoms, 9 k-points): 19 to 21 s each on 4 vCPUs (AMD EPYC).", "r²SCAN DFPT permittivity and Born charges with their ground state (16 atoms, 120 k-points, further k-points of its own for the field's response): 89 s on 16 vCPUs (AMD EPYC).", "phono3py and FourPhonon, phonon Boltzmann transport with three-phonon scattering and randomly sampled four-phonon processes, after a fit of force constants to given forces (16 atoms, 490 three-phonon q-points): 12 min on 16 vCPUs (Intel Xeon).", "Together these used 9.4 vCPU-hours."]}}